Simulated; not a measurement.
{"formula": "Ba4Ir3O10", "space_group": "Cmce", "property": "magnetic ground state among collinear orders", "method": {"name": "r²SCAN", "program": "dft", "known_error": "On oxides and halides that come out as metals without a U in our tests, it told rightly whether a magnet has a net moment or is an antiferromagnet in 25 of 44, and gave moments to 32 of 38 that have no magnetic order."}, "notes": ["The moments are spins alone, and a site's is that within a sphere whose radius is about 0.4 of its atom's shortest bond.", "A label such as Ir2 counts that element's sites, in the structure's order.", "The values with spin–orbit coupling rest on a further run, with no atom moved and the spins started along c. All the others leave it out.", "Without a U, r²SCAN can turn an insulating oxide or halide with moments into a metal.", "r²SCAN can give a metal moments that are too large, or that the real one lacks, and can choose the wrong order."], "caution": "Some of these results are doubtful; see the notes after them.", "structure": {"cell": {"a": 5.775, "b": 13.263, "c": 13.262}, "sites": [["Ba", "8f", 0, 0.0393, 0.3606], ["Ba", "8f", 0, 0.2425, 0.1196], ["Ir", "4a", 0, 0, 0], ["Ir", "8f", 0, 0.121, 0.8514], ["O", "8e", 0.25, 0.3925, 0.25], ["O", "8f", 0, 0.0392, 0.1484], ["O", "8f", 0, 0.2309, 0.3391], ["O", "16g", 0.2292, 0.1125, 0.9671]], "relaxed_in": "r²SCAN", "starting_structure": "a measured one from the Crystallography Open Database"}, "values": {"magnetic_order": "ferromagnetic", "kind_of_order_is_decided_in_this_method": false, "net_moment_μB_per_formula_unit": 1.0, "magnetisation_T": 0.046, "site_moments_μB": {"Ir2": 0.21, "O1": 0.12, "O4": 0.03}, "spin_polarisation_at_fermi_level_percent": -97, "whole_band_gap_of_the_insulating_spin_eV": 0.76, "with_spin_orbit": {"sizes_of_spin_moments_μB": {"Ir": {"from": 0.01, "to": 0.11}}, "net_spin_moment_μB_per_formula_unit": 0.52}, "without_it_on_the_same_k_points": {"sizes_of_spin_moments_μB": {"Ir": {"from": 0.01, "to": 0.21}}, "net_spin_moment_μB_per_formula_unit": 1.0}, "list_of_orders": [{"order": "parallel spins", "energy_meV_per_magnetic_atom": 0}, {"order": "spins opposed in none of the Ir2–Ir2 pairs at 3.95 Å, none at 5.08 Å and all at 5.97 Å", "energy_meV_per_magnetic_atom": 0.5}, {"order": "spins opposed in none of the Ir2–Ir2 pairs at 3.95 Å, all at 5.08 Å and all at 5.97 Å", "energy_meV_per_magnetic_atom": 5.9}, {"order": "spins opposed in none of the Ir2–Ir2 pairs at 3.95 Å, all at 5.08 Å and none at 5.97 Å", "energy_meV_per_magnetic_atom": 6.0}]}, "ground_state": {"method": "r²SCAN", "program": "dft", "energy_above_hull_meV_per_atom": 0}, "notes_on_the_results": {"notes": ["By their coarse meshes of k-points, the list's energies can be several meV off.", "The polarisation is averaged over about 0.1 eV, and is negative since it favours the minority spin.", "The magnetic order is undecided, since the lowest states are too close to rank with confidence. One of them has opposed spins and no net moment, and the values are for another. The pairs that O bridges at over 140° are Ir–O–Ir at 3.95 Å (170°).", "This is the lowest state found from 13 collinear starts. The list's distances and energies, per magnetic atom, are from rougher runs with fewer k-points, on the structure relaxed from parallel spins. With the full k-points, and relaxed only where that promised a gain, the best other state lies 0.4 meV per magnetic atom higher. The list leaves out further states, from +15.4 up. The atoms that count as magnetic here are 2/3 of the Ir.", "It is a half-metal, with its gap in the majority spin.", "Spin–orbit coupling takes the ground state's density of states at the Fermi level from 0.07 to 0.32 per eV per atom."]}}